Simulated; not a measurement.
{"formula": "Li4ZnReO6", "space_group": "C2", "property": "band gap", "method": {"name": "HSE06, without phonons or spin–orbit coupling", "program": "dft", "known_error": "In our one test on a magnet of a 4d or 5d metal HSE06's gap was about 2 eV wider than the measured one, and in 44 magnetic insulators of 3d metals it missed by 0.7 eV on average."}, "notes": ["Whether the gap is direct is judged in the zone of the magnetic cell, which is twice as large as the crystal's primitive cell and folds its bands.", "Spin–orbit coupling, which is left out, may change this gap.", "An atomic sphere holds only a third to three quarters of a 4d or 5d ion's spin.", "The remaining notes are on the crystal's structure and ground state.", "The magnetic orders were compared without spin–orbit coupling, which is strong on Re, and can change which is lowest.", "r²SCAN can choose the wrong magnetic order, or give one to a crystal that really has none."], "caution": "Some of these results are doubtful; see the notes after them.", "structure": {"cell": {"a": 5.097, "b": 8.951, "c": 5.043, "beta": 109.4}, "sites": [["Li", "2a", 0, 0, 0], ["Li", "2a", 0, 0.314, 0], ["Li", "2a", 0, 0.6767, 0], ["Li", "2b", 0, 0.17, 0.5], ["Zn", "2b", 0, 0.8265, 0.5], ["Re", "2b", 0, 0.4985, 0.5], ["O", "4c", 0.2273, 0.4973, 0.2757], ["O", "4c", 0.2306, 0.6542, 0.7383], ["O", "4c", 0.2357, 0.3439, 0.7382]], "relaxed_in": "r²SCAN", "starting_structure": "a calculated one from the Open Quantum Materials Database"}, "values": {"band_gap_eV": 1.62, "gap_type": "indirect", "least_direct_gap_eV": 1.66, "band_gap_with_spin_orbit_eV": null, "sizes_of_the_largest_moments_within_atomic_spheres_μB": {"Re": 0.44}}, "ground_state": {"method": "r²SCAN", "program": "dft", "energy_above_hull_meV_per_atom": 56, "band_gap_eV": 0.4, "band_gap_with_spin_orbit_eV": 0.35, "magnetic_order": "antiferromagnetic"}, "notes_on_the_results": {"notes": ["HSE06 can hold up moments and open a false gap in a compound of a 4d or 5d metal that is really a metal, as many ruthenates and molybdates are.", "HSE06 with spin–orbit coupling isn't set up here for magnets. The change that the coupling makes in r²SCAN would leave a gap of 1.58 eV, but what it does to this partly filled shell there needn't hold in HSE06."]}, "run_times": {"this_property": ["HSE06 single point with band energies (24 atoms, 32 k-points, bands at 6 k-points, spin-polarised): 58 s on 16 vCPUs (Intel Xeon)."]}}